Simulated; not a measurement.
{"formula": "CeCo2Ge2", "space_group": "I4/mmm", "property": "optical response and colour of a metal", "method": {"name": "r²SCAN", "program": "dft", "known_error": "In our tests on 21 metals, its reflectance near 633 nm missed the measured one by 4 percentage points in the median, but by 19 to 28 in copper, TiN and AuAl₂, and in an earlier test by 38 in VN."}, "notes": ["The spectrum is that of independent particles, without local fields or spin–orbit coupling. The free electrons' damping isn't calculated, but taken as 0.1 eV. The transitions between bands are smeared by 0.1 eV, and their lifetimes, which would smooth peaks and dips, are left out.", "A reflectance is a flat surface's at normal incidence, and the colour is that of its mirror reflection in daylight. They and ε are means over polarisations. The film is free-standing and has that mean ε, and the sunlight is AM1.5G. The sphere is far smaller than the wavelength, and a value for a range is a mean over photon energy.", "These are the figures of the magnetic order that is given, and can change much with that order. The plasma energy and colour can be far off if the moments are false. Correlation, which makes the electrons of a narrow f band heavier, is left out, so the real plasma energies are probably lower. r²SCAN misplaces the f levels of Ce, so the transitions from or to them are unreliable.", "The lowest plasmon is taken as the first energy at which ε₁ rises through zero with an ε₂ under 2, or under 5 if that zero is sharp. The strongest peak of energy loss can lie far higher. Over 8 eV ε₁ often grazes zero, so the plasmon can be many eV wide, and another zero could have counted. Its energy hasn't been tested against measurement.", "The remaining notes are on the crystal's structure and ground state.", "r²SCAN leaves the 4f electron of trivalent Ce at the Fermi level, which can make an insulator a metal. A partly filled 4f shell has several states in r²SCAN, and a calculation can end in one that is up to 0.1 eV per atom above the lowest.", "r²SCAN can give a metal moments that are too large, or that the real one lacks, and can choose the wrong order."], "caution": "The crystal's structure or ground state is in some doubt; see the notes after the results.", "values": {"unscreened_plasma_energy_of_free_electrons_eV": 3.66, "least_unscreened_plasma_energy_over_polarisations_eV": 3.42, "polarisation_of_plasmon_and_onset": "along c", "lowest_plasmon_eV": 15.91, "interband_onset_eV": null, "reflectance_percent": {"450 nm": 37, "550 nm": 41, "633 nm": 48, "650 nm": 49}, "permittivity_at_633_nm": {"ε1": 0.1, "ε2": 14}, "interband_ε2": {"0.5 eV": 40, "0.75 eV": 37, "1 eV": 30, "1.25 eV": 17, "1.5 eV": 17, "2 eV": 13, "3 eV": 9.9, "5 eV": 10}, "colour_CIELAB": {"L*": 71, "a*": 4, "b*": 6, "C*": 7}, "sunlight_absorbed_by_an_opaque_piece_percent": 49, "daylight_through_a_10_nm_film_percent": 37, "width_of_hyperbolic_range_eV": 0.0, "absorption_of_a_small_sphere_in_water_um2_per_um3": {"400 to 700 nm": 18, "700 to 1350 nm": 7.3}, "mean_interband_ε2_from_800_to_2500_nm": 27}, "structure": {"cell": {"a": 4.144, "c": 9.631}, "sites": [["Ce", "2a", 0, 0, 0], ["Co", "4d", 0, 0.5, 0.25], ["Ge", "4e", 0, 0, 0.364]], "relaxed_in": "r²SCAN", "starting_structure": "a calculated one from the Materials Project"}, "ground_state": {"method": "r²SCAN", "program": "dft", "energy_above_hull_meV_per_atom": 0, "magnetic_order": "ferrimagnetic"}, "notes_on_the_results": {"notes": ["The free electrons' plasma energy is 3.66 eV (3.4 across c and 4.1 along c). The plasmon is given for light polarised along c, where the crystal conducts best. That polarisation's ε₁ first rises through zero at 1.60 eV, but with an ε₂ of 14 that is too damped to count as a plasmon. The lowest zero that is sharp, or has little loss, is the plasmon at 15.91 eV.", "For light polarised along c, the ε₂ of the transitions between bands is already over 1 at 0.3 eV, the lowest energy that is looked at, so no onset is given. A clear window, in which it stays under 1 just above the plasmon, is looked for only where the plasmon lies under 5 eV.", "At 633 nm, by axis, ε is 0.49 + 14i across c and −0.69 + 13i along c.", "The absorption of a small sphere of it in water has no strong, clear peak between 0.5 and 5 eV, but rises to 37 μm² per μm³ by 5 eV. The sphere's plasmon needs ε₁ near −3.5 and a small ε₂.", "From 1.28 eV to 1.59 eV, ε₁ is negative for one polarisation and positive for another, and that is the widest of several such stretches. But to count as hyperbolic it has to be larger in size than ε₂ in both, and no such range is 0.05 eV wide. Within that stretch it comes nearest at 1.40 eV, where ε is 3.0 + 18i across c and −5.0 + 16i along c.", "The remaining notes are on the crystal's structure and ground state.", "Learned potentials relaxed some other structures of this formula and put them higher, and DFT didn't calculate them, so one may still be lower."]}, "run_times": {"this_property": ["r²SCAN single point with independent-particle optics (5 atoms, 1,152 k-points, 48 empty bands, spin-polarised): 31 min on 4 vCPUs (AMD EPYC)."]}}